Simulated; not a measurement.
{"formula": "Ti2PdPtCu2In2", "space_group": "P-4m2", "property": "electric field gradients and quadrupole couplings", "method": {"name": "r²SCAN", "program": "our DFT code", "known_error": "These runs use's own PAW data, which differ from the ground state's."}, "notes": ["The gradients are for atoms at rest. Vzz is the tensor's principal value of largest size. A coupling is the size of eQVzz/h, for the isotope's tabulated quadrupole moment Q (Stone, IAEA, INDC(NDS)-0833, 2021). A site's number counts its element's sites in the structure's order.", "Spin–orbit coupling is left out, which can move the gradients at and beside Pt and In. In our tests it moved some heavy elements' by next to nothing, and Bi's in Bi₂Se₃ by over half.", "We haven't compared a gradient at Pt with measurement, so the known error doesn't cover it."], "caution": "Some of these results are doubtful; see the notes after them.", "values": {"sites": {"Ti": {"Vzz_1e21_V_per_m2": -0.88, "asymmetry": 0.82, "isotope": "49Ti", "quadrupole_coupling_size_MHz": 5.26, "highest_NQR_line_MHz": 1.05}, "Pd": {"Vzz_1e21_V_per_m2": 0.18, "asymmetry": 0.0, "isotope": "105Pd", "quadrupole_coupling_size_MHz": 2.91, "highest_NQR_line_MHz": 0.872}, "Pt": {"Vzz_1e21_V_per_m2": -0.94, "asymmetry": 0.0, "Vzz_axis": "along c"}, "Cu1": {"Vzz_1e21_V_per_m2": 0.25, "asymmetry": 0.0, "isotope": "63Cu", "quadrupole_coupling_size_MHz": 1.31, "highest_NQR_line_MHz": 0.657}, "Cu2": {"Vzz_1e21_V_per_m2": -0.19, "asymmetry": 0.0, "isotope": "63Cu", "quadrupole_coupling_size_MHz": 1.03, "highest_NQR_line_MHz": 0.517}, "In": {"Vzz_1e21_V_per_m2": -0.26, "asymmetry": 0.26, "isotope": "115In", "quadrupole_coupling_size_MHz": 4.77, "highest_NQR_line_MHz": 0.791}}}, "structure": {"cell": {"a": 4.461, "c": 6.337}, "sites": [["Ti", "2g", 0, 0.5, 0.2555], ["Pd", "1a", 0, 0, 0], ["Pt", "1c", 0.5, 0.5, 0.5], ["Cu", "1b", 0.5, 0.5, 0], ["Cu", "1d", 0, 0, 0.5], ["In", "2g", 0, 0.5, 0.7559]], "relaxed_in": "r²SCAN", "starting_structure": "a calculated one from the Open Quantum Materials Database"}, "ground_state": {"method": "r²SCAN", "program": "our DFT code", "energy_above_hull_meV_per_atom": 33, "magnetic_order": "none"}, "notes_on_the_results": {"notes": ["By Löwdin's projections in our DFT code, Pt's d orbitals hold 9.01 electrons, and dxy + dx²−y² − (dxz + dyz)/2 − dz² is 0.00, with z along the axis of Vzz. These counts move charge from anions to cations, so they compare only between sites with like neighbours, and to about 0.03 electron. A positive imbalance makes Vzz more positive, but uneven p orbitals, which aren't counted, often outweigh it.", "The gradient at Pd and Pt is what is left of large parts that cancel. In our repeats of gradients over 0.3 × 10²¹ V/m² that passed our other checks, our DFT code's and VASP's sizes differed by over a quarter at 3 of 36 sites of Pd.", "At Ti, Pd, Cu1, Cu2 and In, a coarser mesh of k-points may change the gradient by up to a quarter, or by 0.04 × 10²¹ V/m² where it is small.", "Where the asymmetry is near 1, Vzz's sign and axis say little."]}, "run_times": {"this_property": ["Our DFT code, r²SCAN single point with electric field gradients (8 atoms, 2,916 k-points): 66 s on 4 vCPUs (Intel Xeon).", "Our DFT code, r²SCAN single point with electric field gradients on a coarser k-mesh as a check (8 atoms, 1,372 k-points): 42 s on 4 vCPUs (Intel Xeon).", "Our DFT code, r²SCAN single point (8 atoms, 720 k-points): 44 s on 4 vCPUs (AMD EPYC).", "Together these used 10 vCPU-minutes."]}}